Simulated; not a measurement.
{"formula": "Nb6WSn", "space_group": "Pm-3", "property": "orbital make-up of the electronic states", "method": {"name": "r²SCAN, with Löwdin's projections of the states", "program": "our DFT code", "known_error": "In our tests on 61 crystals, our DFT code and VASP agreed within 0.05 eV on a centre and 1 point on a share nine times in ten, but another choice of orbitals often changes a share by 10 to 60% of itself, and typically moves a centre by 0.1 eV, or by 0.3 for an early metal's d and 0.7 for a metal's p."}, "notes": ["Our DFT code projects the states on free atoms' orbitals, made orthogonal by Löwdin's method, and our own script averages over energy, so counts and shares are approximate.", "A shell's centre is the mean energy of the middle 80% of its filled states, over all its element's atoms, and its marks are the means around their 10% and 90% points. Its count includes its share of the bonds, so a formally empty shell has one too.", "Energies are from the Fermi level, and states are counted down to −17 eV. A shell may have gaps between its marks, so its centre is a mean and needn't be a level. Weight in a distant band can pull a mark far out, and the centre too.", "Densities of states are of both spins, and are converged to about 5%, except beside narrow peaks and in dips. Those at the Fermi level are averaged over about 0.1 eV, so beside a steep edge they take in its tail.", "The rest of the states lies in shells that aren't named, such as most elements' outer s, or in no orbital, as between the atoms. Most metals' empty p shells aren't projected on, so their neighbours' counts and shares take in part of that weight.", "These states are calculated without spin–orbit coupling, which would split Sn 5p and W 5d."], "structure": {"cell": {"a": 5.254}, "sites": [["Nb", "6f", 0.2397, 0, 0.5], ["W", "1a", 0, 0, 0], ["Sn", "1b", 0.5, 0.5, 0.5]], "relaxed_in": "r²SCAN", "starting_structure": "a calculated one from the Alexandria database"}, "values": {"filled_shells": {"Nb 4d": {"electrons_per_atom": 4.3, "centre_eV": -1.99, "lower_mark_eV": -4.0, "upper_mark_eV": -0.5}, "W 5d": {"electrons_per_atom": 4.8, "centre_eV": -2.05, "lower_mark_eV": -3.5, "upper_mark_eV": -0.6}, "Sn 5s": {"electrons_per_atom": 1.2, "centre_eV": -8.6, "lower_mark_eV": -9.0, "upper_mark_eV": -5.6}, "Sn 5p": {"electrons_per_atom": 2.8, "centre_eV": -3.39, "lower_mark_eV": -4.9, "upper_mark_eV": -1.5}}, "states_at_the_fermi_level_per_eV_per_atom": 0.59, "mean_states_per_eV_per_atom_in_ranges_from_the_fermi_level": {"−1.5 to 0 eV": 1.1, "−0.3 to 0 eV": 0.62, "0 to 0.3 eV": 0.72, "0 to 1.5 eV": 0.69}, "shares_at_the_fermi_level_percent": {"Nb 4d": 74, "W 5d": 12, "Sn 5p": 1, "the rest": 12}, "states_at_the_fermi_level_per_eV_per_atom_of_its_element": {"Nb 4d": 0.59, "W 5d": 0.59, "Sn 5s": 0.015, "Sn 5p": 0.066}}, "ground_state": {"method": "r²SCAN", "program": "our DFT code", "energy_above_hull_meV_per_atom": 10, "magnetic_order": "none"}, "notes_on_the_results": {"notes": ["Within 1.5 eV of the Fermi level the density of states, per eV and atom and averaged over about 0.1 eV, is highest (1.60) at −0.70 eV. It stays above half of that from −2.78 to −0.43 eV, which reaches beyond those 1.5 eV. Within 1.5 eV of the Fermi level it is lowest (0.49) at +0.35 eV."]}, "run_times": {"this_property": ["Our DFT code, r²SCAN single point with density of states (8 atoms, 7×7×7 k-mesh, 13×13×13 k-mesh for the density of states): 23 s on 4 vCPUs (AMD EPYC)."]}}